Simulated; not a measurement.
{"formula": "La3Mg7Sn4", "space_group": "C2/m", "property": "electric field gradients and quadrupole couplings", "method": {"name": "r²SCAN", "program": "dft", "known_error": "In our tests on 74 crystals, 83 quadrupole couplings of various elements lay typically 10% from the measured ones, and within 25% four times in five, though small ones can be far off."}, "notes": ["The gradients are for atoms at rest. Vzz is the tensor's principal value of largest size. A coupling is the size of eQVzz/h, for the isotope's tabulated quadrupole moment Q (Stone, IAEA, INDC(NDS)-0833, 2021). A site's number counts its element's sites in the structure's order.", "Spin–orbit coupling is left out, which can move the gradients at and beside Sn. In our tests it moved some heavy elements' by next to nothing, and Bi's in Bi₂Se₃ by over half."], "caution": "Some of these results are doubtful; see the notes after them.", "structure": {"cell": {"a": 17.538, "b": 4.681, "c": 10.891, "beta": 124.69}, "sites": [["La", "2a", 0, 0, 0], ["La", "4i", 0.3092, 0, 0.3056], ["Mg", "2c", 0, 0, 0.5], ["Mg", "4i", 0.1552, 0, 0.4317], ["Mg", "4i", 0.3201, 0, 0.9775], ["Mg", "4i", 0.4919, 0, 0.6899], ["Sn", "4i", 0.1191, 0, 0.8398], ["Sn", "4i", 0.3462, 0, 0.7357]], "relaxed_in": "r²SCAN", "starting_structure": "a calculated one from the Alexandria database"}, "values": {"sites": {"La1": {"Vzz_1e21_V_per_m2": -3.79, "asymmetry": 0.42, "Vzz_axis": "at 12° to its shortest bond (to Sn)", "isotope": "139La", "quadrupole_coupling_size_MHz": 18.9, "highest_NQR_line_MHz": 3.97}, "La2": {"Vzz_1e21_V_per_m2": 6.27, "asymmetry": 0.35, "Vzz_axis": "at 89° to its shortest bond (to Sn)", "isotope": "139La", "quadrupole_coupling_size_MHz": 31.2, "highest_NQR_line_MHz": 6.61}, "Mg1": {"Vzz_1e21_V_per_m2": -0.73, "asymmetry": 0.67, "isotope": "25Mg", "quadrupole_coupling_size_MHz": 3.5, "highest_NQR_line_MHz": 0.977}, "Mg2": {"Vzz_1e21_V_per_m2": 1.09, "asymmetry": 0.96, "isotope": "25Mg", "quadrupole_coupling_size_MHz": 5.25, "highest_NQR_line_MHz": 1.4}, "Mg3": {"Vzz_1e21_V_per_m2": 0.35, "asymmetry": 0.08, "isotope": "25Mg", "quadrupole_coupling_size_MHz": 1.69, "highest_NQR_line_MHz": 0.506}, "Mg4": {"Vzz_1e21_V_per_m2": 0.5, "asymmetry": 1.0, "isotope": "25Mg", "quadrupole_coupling_size_MHz": 2.4, "highest_NQR_line_MHz": 0.635}, "Sn1": {"Vzz_1e21_V_per_m2": 9.01, "asymmetry": 0.73}, "Sn2": {"Vzz_1e21_V_per_m2": 9.69, "asymmetry": 0.23}}}, "ground_state": {"method": "r²SCAN", "program": "dft", "energy_above_hull_meV_per_atom": 12, "magnetic_order": "none"}, "notes_on_the_results": {"notes": ["At Mg1, Mg2, Mg3, Mg4, Sn1 and Sn2, a coarser mesh of k-points may change the gradient by up to a quarter, or by 0.04 × 10²¹ V/m² where it is small.", "Where the asymmetry is near 1, Vzz's sign and axis say little."]}, "run_times": {"this_property": ["r²SCAN single point with electric field gradients, 2 runs (14 atoms): 19 s (288 k-points) and 30 s (576 k-points) on 16 vCPUs (AMD EPYC)."]}}